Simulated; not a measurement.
{"formula": "PtRhTe3", "space_group": "R-3m", "property": "plasma frequency and Fermi velocity", "method": {"name": "r²SCAN+rVV10", "program": "The DFT code and BoltzTraP2 26.3.1", "known_error": "In our tests on 28 metals, its plasma frequencies missed the measured ones by 13% in the median and were mostly too high, most of all in the magnets Fe and FeSn, at 1.7 and 2.6 times the measured."}, "notes": ["BoltzTraP2 interpolated the bands from 612 irreducible k-points. The sums over the Fermi surface are at 300 K, without spin–orbit coupling. The plasma frequency is Drude's, unscreened. All electrons are taken to have one mean free path λ, which isn't calculated. Correlations that make electrons heavier are left out."], "values": {"plasma_frequency_eV": 4.56, "rms_fermi_velocity_1e5_m_per_s": 6.07, "resistivity_times_mean_free_path_1e-16_ohm_m2": 15.3, "lowest_plasma_frequency_eV": 3.17, "highest_plasma_frequency_eV": 5.12, "resistivity_times_mean_free_path_along_best_axis_1e-16_ohm_m2": 12.2, "resistivity_times_mean_free_path_along_worst_axis_1e-16_ohm_m2": 31.7}, "structure": {"cell": {"a": 3.945, "c": 52.447}, "sites": [["Pt", "6c", 0, 0, 0.1526], ["Rh", "6c", 0, 0, 0.0511], ["Te", "6c", 0, 0, 0.2566], ["Te", "6c", 0, 0, 0.3583], ["Te", "6c", 0, 0, 0.462]], "relaxed_in": "r²SCAN+rVV10", "starting_structure": "a calculated one, made by putting other elements into a structure from the Materials Project or the Crystallography Open Database and relaxing it with the learned potential PET-OMat"}, "ground_state": {"method": "r²SCAN+rVV10", "program": "dft", "energy_above_hull_meV_per_atom": 30, "magnetic_order": "none"}, "notes_on_the_results": {"notes": ["The plasma frequency is 5.12 eV in the ab plane and 3.17 along c, with a root mean square of 4.56. On their own k-mesh, these sums have 0.51 states per eV and atom at the Fermi level.", "The resistivity times λ is 12.2 × 10⁻¹⁶ Ω m² in the ab plane and 31.7 along c, with a harmonic mean of 15.3."]}, "run_times": {"this_property": ["r²SCAN+rVV10 single point with band energies, 7 runs (10 atoms, 200 k-points): from 10 s (bands at 40 k-points) to 30 s (bands at 320 k-points) on 16 vCPUs (AMD EPYC), summing to 2.4 min.", "BoltzTraP2, band interpolation and Boltzmann transport, 4 runs (10 atoms, 9 bands): from 5 s (132 irreducible k-points) to 10 s (612 irreducible k-points) on 4 vCPUs (AMD EPYC), summing to 27 s.", "Together these used 40 vCPU-minutes."]}}